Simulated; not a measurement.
{"formula": "K3GdV2O8", "space_group": "P2_1/m", "property": "lattice thermal conductivity", "of": {"temperature_K": 600}, "method": {"name": "the phonons' Boltzmann equation with three-phonon, four-phonon and isotope scattering but none by spins, and wave-like tunnelling between branches, on forces from r²SCAN", "program": "The DFT code, phono3py 4.13 and FourPhonon 1.3, with our own scripts for the force constants", "known_error": "In our tests near 300 K, some in PBEsol, crystals that were too anharmonic for this method or had imaginary modes came out at 0.3 to 4 times the measured value."}, "notes": ["The crystal is taken as perfectly ordered, and any mixing of its elements on one kind of site, as in a solid solution, would usually lower the conductivity, and greatly if their masses differ widely.", "The forces are those of the ferromagnetic state that was calculated, at 0 K. Heat that the spins carry is left out, and so is their scattering of phonons. That scattering would lower the lattice's part, above all where the spins are disordered. In our test at 300 K, MnF₂, MnO and MnTe, and NiO and Fe₂O₃ with a U, came out at 0.7 to 1.4 times their measured conductivities, but Cr₂O₃ at 3.4 times.", "An element's sites are numbered in the order in which the structure lists them.", "Wavevectors q are in the reciprocal axes of the conventional cell.", "The remaining notes are on the crystal's structure and ground state.", "In a wide-gap oxide of Ti, V, Nb, Ta, Mo or W, the gap in r²SCAN is typically 0 to 15% below the measured edge of absorption, by our tests.", "r²SCAN can choose the wrong magnetic order, or give one to a crystal that really has none."], "caution": "Some of these results are doubtful; see the notes after them.", "values": {"conductivity_W_per_m_K": null}, "structure": {"cell": {"a": 7.499, "b": 5.91, "c": 9.796, "beta": 90.73}, "sites": [["K", "2e", -0.0027, 0.25, 0.3085], ["K", "2e", 0.1351, 0.25, 0.9163], ["K", "2e", 0.6886, 0.25, 0.5801], ["Gd", "2e", 0.4917, 0.25, 0.2112], ["V", "2e", 0.2622, 0.25, 0.5898], ["V", "2e", 0.6881, 0.25, 0.9244], ["O", "2e", 0.0391, 0.25, 0.5948], ["O", "2e", 0.3326, 0.25, 0.4237], ["O", "2e", 0.4701, 0.25, -0.0337], ["O", "2e", 0.7952, 0.25, 0.079], ["O", "4f", 0.2602, 0.5123, 0.1685], ["O", "4f", 0.3416, 0.0116, 0.6718]], "relaxed_in": "r²SCAN", "starting_structure": "a guess, made by putting other elements into another crystal's structure, and relaxing or resizing it with learned potentials"}, "ground_state": {"method": "r²SCAN", "program": "dft", "energy_above_hull_meV_per_atom": 0, "magnetic_order": "ferromagnetic", "kind_of_order_is_decided_in_this_method": false}, "notes_on_the_results": {"notes": ["The conductivity isn't settled, since at 600 K the calculated widths of its phonons are on average 26.4% of their frequencies, counting none as over 100%, and we trust this perturbation theory only up to 8%. Without four-phonon scattering, whose calculated rates are unsure once they are so high, the mean width would be 9.1%. The fitted force constants give no imaginary phonon.", "The solution itself came to 0.66 W/(m K), as a mean over directions. That and the figures below may be far off, and count as no values. In our tests, crystals that were too anharmonic mostly came out at 0.4 to 0.9 times their measured conductivities, but CuI at 4 times. The force constants were fitted to the forces in 70 randomly displaced supercells, with Born charges found by perturbation theory with PBEsol+U, on the crystal as relaxed in that, with a U of 2.4 eV on V.", "By direction, the solution came to 0.58 W/(m K) along a, 0.72 along b and 0.68 along c.", "The heat capacity is 2.47 MJ/(m³ K). In displacements as large as classical thermal motion's, the cubic forces are 23% of the harmonic ones. The strongest bonds set that figure, which says little of a loosely held atom. Over all the modes, most of which carry little heat, the phonons' widths are on average 26.4% of their frequencies, and would be 9.1% without four-phonon scattering. Four-phonon collisions make 51% of the scattering of those that carry the heat.", "Half of the heat is carried by phonons below 83 cm⁻¹, and nine tenths below 787, in a spectrum that reaches 936 and whose widest gap runs from 442 to 776. Half is carried by free paths of over 0.29 nm, in modes that hold 3.3% of the heat capacity. Half is carried by phonons that are faster than 1.5 km/s, and half by those that live longer than 0.25 ps. These medians follow whichever modes still carry the heat, so more scattering can raise them.", "By frequency, in steps of 100 cm⁻¹ from zero, the shares of the heat are 53, 17, 5, 11, 3, 0, 0, 1 and 8%, with 1% above 900. By branch, counted from the lowest at each wavevector, the first 6 carry 10, 21, 9, 3, 1 and 0%, and the other 78 together 55%.", "These are the 8 modes with the largest shares of the heat on this mesh of 175 wavevectors, each with its number of equivalent wavevectors, its frequency, speed and lifetime, and their joint share: branch 2 at q = (0, 0, 1/5), ×2, 18 cm⁻¹, 2.6 km/s, 4.5 ps, 4.7%; branch 2 at q = (0, 1/7, 1/5), ×4, 32 cm⁻¹, 3.0 km/s, 1.5 ps, 4.2%; branch 2 at q = (0, 1/7, 0), ×2, 19 cm⁻¹, 2.4 km/s, 3.2 ps, 3.5%; branch 3 at q = (0, 0, 1/5), ×2, 37 cm⁻¹, 5.2 km/s, 0.83 ps, 3.4%; branch 1 at q = (0, 1/7, 1/5), ×4, 26 cm⁻¹, 2.4 km/s, 1.5 ps, 2.7%; branch 2 at q = (1/5, 1/7, −1/5), ×4, 38 cm⁻¹, 2.7 km/s, 0.92 ps, 1.9%; branch 7 at q = (0, 0, 2/5), ×2, 72 cm⁻¹, 4.3 km/s, 0.61 ps, 1.4%; branch 1 at q = (1/5, 1/7, 0), ×4, 29 cm⁻¹, 2.5 km/s, 0.65 ps, 1.4%. The modes nearest Γ also stand for the longer waves that the mesh misses, so their shares, and those of the lowest frequencies, depend on the mesh. The four-phonon rates are sampled at random, so the lifetime and share of a mode that is scattered mostly that way can be far off.", "It would be 31% higher without four-phonon scattering, the same with one isotope of each element, and the same by relaxation times, which treat every collision as resisting the flow. Tunnelling between modes gives 83% of it, or 0.55 W/(m K), which is left out of the shares of the heat above. In grains of 100 nm, whose walls scatter every phonon, it is 0.66 W/(m K), or 100% as much. That includes 0.55 W/(m K) of tunnelling, which was calculated again with the walls' scattering added to the modes' widths. Of the heat in those grains, tunnelling aside, half is carried below 87 cm⁻¹ and nine tenths below 792, and the lowest three branches carry 39%. With tunnelling, the conductivity within such a grain is 0.58 W/(m K) along a, 0.71 along b and 0.68 along c. Tunnelling isn't calculated again for the mean values without four-phonon scattering and with one isotope of each element, but is held at 0.55 W/(m K).", "By the fitted force constants, the lowest optical mode at Γ is 38 cm⁻¹, moving the atoms mostly along b, with 68% of its kinetic energy on O (37% on O3 and 23% on O5), 12% on K and 11% on V; and the lowest mode of the waves that double the cell, at q = (1/2, 0, 0), is 24 cm⁻¹, moving the atoms mostly along b, with 49% of its kinetic energy on O (13% on O6 and 13% on O5), 30% on Gd, 11% on V (10% on V1) and 10% on K. Under 40 cm⁻¹ the fit can be off by tens of cm⁻¹, and can hide a weak instability. A mode can be low because its atoms are heavy, so these shares needn't show which atom is held most loosely.", "At 600 K its phonons are strongly damped. Heat then also shifts their frequencies, which is left out, and can change the value by a third or more. The widths and the four-phonon share may be too high, and the conductivity too low, since the crystal has stiff bonds, with phonons up to 936 cm⁻¹, and where such bonds swing, as in a molecular ion, this method can overstate four-phonon scattering.", "A separate calculation of its harmonic spectrum, by frozen waves, found no imaginary mode at its own wavevectors.", "The remaining notes are on the crystal's structure and ground state.", "The crystal's relaxation moved far from the starting structure.", "The magnetic order is undecided, since the lowest states are too close to rank with confidence."]}, "run_times": {"this_property": ["Drawing of randomly displaced supercells: 4 s on 4 vCPUs (AMD EPYC).", "r²SCAN single point, 74 runs (spin-polarised): from 15 s (140 atoms, 1 k-point) to 3.4 min (140 atoms, 4 k-points) on 16 vCPUs, summing to 82 min.", "PBEsol+U single point (28 atoms, 24 k-points, spin-polarised): 59 s on 4 vCPUs (Intel Xeon).", "PBEsol+U single point (28 atoms, 90 k-points, spin-polarised): 16 s on 16 vCPUs (AMD EPYC).", "PBEsol+U relaxation (28 atoms, 24 k-points, spin-polarised, 5 steps): 36 s on 16 vCPUs (Intel Xeon).", "PBEsol+U single point with band energies, 2 runs (28 atoms, 90 k-points, spin-polarised): 21 s (bands at 31 k-points) and 29 s (bands at 75 k-points) on 16 vCPUs (AMD EPYC).", "PBEsol+U DFPT permittivity and Born charges with their ground state (28 atoms, 24 k-points, further k-points of its own for the field's response, spin-polarised): 47 s on 16 vCPUs (AMD EPYC).", "phono3py and FourPhonon, phonon Boltzmann transport with three-phonon scattering and randomly sampled four-phonon processes, after a fit of force constants to given forces (28 atoms, 175 three-phonon q-points): 9.8 min on 16 vCPUs (AMD EPYC).", "Together these used 25 vCPU-hours."]}}